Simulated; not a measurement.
{"formula": "Cd3BeTe4", "space_group": "I-42m", "property": "lattice thermal conductivity", "of": {"temperature_K": 600}, "method": {"name": "the phonons' Boltzmann equation with three-phonon, four-phonon and isotope scattering, and wave-like tunnelling between branches, on forces from r²SCAN+rVV10", "program": "The DFT code, phono3py 4.13 and FourPhonon 1.3, with our own scripts for the force constants", "known_error": "In our tests near 300 K, some in PBEsol, crystals that were too anharmonic for this method or had imaginary modes came out at 0.3 to 4 times the measured value."}, "notes": ["Cd and Be are ordered here on sites with like surroundings, over which a real sample may mix them at random. The conductivity is the ordered model's. Scattering by disorder is left out, so the disordered alloy's may be several times lower, above all where it mixes unlike masses.", "An element's sites are numbered in the order in which the structure lists them.", "Wavevectors q are in the reciprocal axes of the conventional cell.", "The values leave out spin–orbit coupling.", "The remaining notes are on the crystal's structure and ground state.", "The gap in r²SCAN+rVV10 is typically 20 to 30% too narrow, by our tests.", "With spin–orbit coupling a gap in r²SCAN+rVV10 is usually too narrow, so it needn't be nearer the real one than the gap without."], "caution": "Some of these results are doubtful; see the notes after them.", "values": {"conductivity_W_per_m_K": null}, "structure": {"cell": {"a": 6.305, "c": 12.496}, "sites": [["Cd", "2a", 0, 0, 0], ["Cd", "4d", 0, 0.5, 0.25], ["Be", "2b", 0, 0, 0.5], ["Te", "8i", 0.2248, 0.2248, 0.3857]], "relaxed_in": "r²SCAN+rVV10", "starting_structure": "a calculated one from the Alexandria database"}, "ground_state": {"method": "r²SCAN+rVV10", "program": "dft", "energy_above_hull_meV_per_atom": 15, "magnetic_order": "none"}, "notes_on_the_results": {"notes": ["The conductivity isn't settled, since in displacements as large as thermal motion's at 600 K the cubic forces are 31.4% of the harmonic ones, and we trust force constants of the lattice at rest only up to 30%. Its phonons' widths are on average 3.5% of their frequencies. The fitted force constants give no imaginary phonon.", "The solution itself came to 1.77 W/(m K), as a mean over directions. That and the figures below may be far off, and count as no values. In our tests, crystals that were too anharmonic mostly came out at 0.4 to 0.9 times their measured conductivities, but CuI at 4 times. The force constants were fitted to the forces in 140 randomly displaced supercells, with Born charges found by perturbation theory with r²SCAN.", "By direction, the solution came to 1.88 W/(m K) in the plane of a and b, and 1.55 along c.", "The heat capacity is 1.31 MJ/(m³ K). In displacements as large as classical thermal motion's, the cubic forces are 31% of the harmonic ones. The strongest bonds set that figure, which says little of a loosely held atom. Over all the modes, most of which carry little heat, the phonons' widths are on average 3.5% of their frequencies, and would be 1.5% without four-phonon scattering. Four-phonon collisions make 31% of the scattering of those that carry the heat.", "Half of the heat is carried by phonons below 25 cm⁻¹, and nine tenths below 63, in a spectrum that reaches 428 and whose widest gap runs from 168 to 404. Half is carried by free paths of over 45 nm, in modes that hold 0.66% of the heat capacity. Half is carried by phonons that are faster than 1.6 km/s, and half by those that live longer than 27 ps. These medians follow whichever modes still carry the heat, so more scattering can raise them.", "By frequency, in steps of 10 cm⁻¹ from zero, the shares of the heat are 11, 27, 24, 16, 6, 6, 2, 2, 2 and 0%, with 5% above 100. By branch, counted from the lowest at each wavevector, the first 6 carry 31, 24, 22, 2, 3 and 6%, and the other 18 together 13%.", "These are the 8 modes with the largest shares of the heat on this mesh of 1,210 wavevectors, each with its number of equivalent wavevectors, its frequency, speed and lifetime, and their joint share: branch 3 at q = (1/11, 0, 0), ×4, 16 cm⁻¹, 3.3 km/s, 100 ps, 6.5%; branch 3 at q = (1/11, 0, 1/5), ×8, 25 cm⁻¹, 3.3 km/s, 31 ps, 3.6%; branch 1 at q = (1/11, 0, 0), ×4, 9 cm⁻¹, 2.0 km/s, 150 ps, 3.4%; branch 3 at q = (0, 0, 1/5), ×2, 17 cm⁻¹, 3.2 km/s, 94 ps, 3.2%; branch 2 at q = (1/11, 0, 0), ×4, 10 cm⁻¹, 1.9 km/s, 140 ps, 2.9%; branch 1 at q = (1/11, 0, 1/5), ×8, 10 cm⁻¹, 1.4 km/s, 140 ps, 2.7%; branch 3 at q = (1/11, 1/11, 0), ×4, 24 cm⁻¹, 3.4 km/s, 40 ps, 2.4%; branch 1 at q = (2/11, 1/11, 1/5), ×16, 19 cm⁻¹, 1.6 km/s, 46 ps, 1.9%. The modes nearest Γ also stand for the longer waves that the mesh misses, so their shares, and those of the lowest frequencies, depend on the mesh. The four-phonon rates are sampled at random, so the lifetime and share of a mode that is scattered mostly that way can be far off.", "It would be 83% higher without four-phonon scattering, 1% higher with one isotope of each element, and 1% lower by relaxation times, which treat every collision as resisting the flow. The rise without four-phonon scattering is more than those collisions' share suggests, partly since it rests on modes with little other scattering, which are sampled coarsely. Tunnelling between modes gives 6% of it, or 0.11 W/(m K), which is left out of the shares of the heat above. Our own correction for the longest sound waves, which phono3py's mesh samples poorly, gives 13% of the conductivity. In grains of 100 nm, whose walls scatter every phonon, it is 1.13 W/(m K), or 64% as much. Of the heat in those grains, tunnelling aside, half is carried below 32 cm⁻¹ and nine tenths below 83, and the lowest three branches carry 65%. With the bulk crystal's tunnelling, the conductivity within such a grain is 1.21 W/(m K) along a, 1.21 along b and 0.96 along c. Tunnelling isn't calculated again for the mean values without four-phonon scattering, with one isotope of each element and in grains, but is held at 0.11 W/(m K).", "By the fitted force constants, the lowest optical mode at Γ is 40 cm⁻¹, moving the atoms mostly perpendicular to c, with 57% of its kinetic energy on Cd (29% on Cd1 and 27% on Cd2) and 43% on Te; and the lowest mode of the waves that double the cell, at q = (1/2, 1/2, 0), is 31 cm⁻¹, moving the atoms mostly perpendicular to c, with 54% of its kinetic energy on Cd (54% on Cd2) and 46% on Te. Under 40 cm⁻¹ the fit can be off by tens of cm⁻¹, and can hide a weak instability.", "A separate calculation of its harmonic spectrum, by frozen waves, found no imaginary mode at its own wavevectors."]}, "run_times": {"this_property": ["Drawing of randomly displaced supercells: 1 s on 4 vCPUs (Intel Xeon).", "r²SCAN+rVV10 single point, 128 runs: from 10 s (24 atoms, 12 k-points) to 31 s (40 atoms, 16 k-points) on 16 vCPUs (AMD EPYC), summing to 33 min.", "r²SCAN+rVV10 single point, 16 runs (24 atoms, 9 k-points): 21 to 28 s each on 4 vCPUs (AMD EPYC), summing to 6.7 min.", "r²SCAN DFPT permittivity and Born charges with their ground state (8 atoms, 75 k-points, 6×6×6 k-mesh for the density and further k-points of its own for the field's response): 26 s on 16 vCPUs (AMD EPYC).", "phono3py and FourPhonon, phonon Boltzmann transport with three-phonon scattering and randomly sampled four-phonon processes, after a fit of force constants to given forces (8 atoms, 1,210 three-phonon q-points): 2.3 min on 16 vCPUs (Intel Xeon).", "Together these used 9.9 vCPU-hours."]}}